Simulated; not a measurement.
{"formula": "V5WCr6", "space_group": "Cmmm", "property": "orbital make-up of the electronic states", "method": {"name": "r²SCAN, with Löwdin's projections of the states", "program": "our DFT code", "known_error": "In our tests on 61 crystals, our DFT code and VASP agreed within 0.05 eV on a centre and 1 point on a share nine times in ten, but another choice of orbitals often changes a share by 10 to 60% of itself, and typically moves a centre by 0.1 eV, or by 0.3 for an early metal's d and 0.7 for a metal's p."}, "notes": ["Our DFT code projects the states on free atoms' orbitals, made orthogonal by Löwdin's method, and our own script averages over energy, so counts and shares are approximate.", "A shell's centre is the mean energy of the middle 80% of its filled states, over all its element's atoms, and its marks are the means around their 10% and 90% points. Its count includes its share of the bonds, so a formally empty shell has one too.", "Energies are from the Fermi level, and states are counted down to −17 eV. A shell may have gaps between its marks, so its centre is a mean and needn't be a level. Weight in a distant band can pull a mark far out, and the centre too.", "Densities of states are of both spins, and are converged to about 5%, except beside narrow peaks and in dips. Those at the Fermi level are averaged over about 0.1 eV, so beside a steep edge they take in its tail.", "The rest of the states lies in shells that aren't named, such as most elements' outer s, or in no orbital, as between the atoms. Most metals' empty p shells aren't projected on, so their neighbours' counts and shares take in part of that weight.", "These states are calculated without spin–orbit coupling, which would split W 5d.", "The remaining notes are on the crystal's structure and ground state.", "r²SCAN puts the magnetic metals Cr, Fe and Co too low in energy beside many of their compounds, so one that has been made can seem unstable, most of all where that element is among its competing phases.", "r²SCAN can give a metal moments that are too large, or that the real one lacks, and can choose the wrong order."], "values": {"filled_shells": {"V 3d": {"electrons_per_atom": 3.9, "centre_eV": -1.57, "lower_mark_eV": -3.3, "upper_mark_eV": -0.4}, "W 5d": {"electrons_per_atom": 5.0, "centre_eV": -2.57, "lower_mark_eV": -3.9, "upper_mark_eV": -0.8}, "Cr 3d": {"electrons_per_atom": 5.2, "centre_eV": -1.64, "lower_mark_eV": -3.3, "upper_mark_eV": -0.4}}, "states_at_the_fermi_level_per_eV_per_atom": 0.84, "mean_states_per_eV_per_atom_in_ranges_from_the_fermi_level": {"−1.5 to 0 eV": 1.62, "−0.3 to 0 eV": 1.2, "0 to 0.3 eV": 0.67, "0 to 1.5 eV": 0.43}, "shares_at_the_fermi_level_percent": {"V 3d": 44, "Cr 3d": 37, "W 5d": 4, "the rest": 16}, "states_at_the_fermi_level_per_eV_per_atom_of_its_element": {"V 3d": 0.88, "W 5d": 0.42, "Cr 3d": 0.61}}, "structure": {"cell": {"a": 4.179, "b": 12.538, "c": 5.909}, "sites": [["V", "2a", 0, 0, 0], ["V", "4i", 0, 0.333, 0], ["V", "4j", 0, 0.3314, 0.5], ["W", "2d", 0, 0, 0.5], ["Cr", "4l", 0, 0.5, 0.2479], ["Cr", "8n", 0, 0.1676, 0.2484]], "relaxed_in": "r²SCAN", "starting_structure": "a calculated one from the Alexandria database"}, "ground_state": {"method": "r²SCAN", "program": "our DFT code", "energy_above_hull_meV_per_atom": 56, "magnetic_order": "ferrimagnetic"}, "notes_on_the_results": {"notes": ["Within 1.5 eV of the Fermi level the density of states, per eV and atom and averaged over about 0.1 eV, is highest (2.07) at −0.85 eV. It stays above half of that from −2.23 to −0.12 eV, which reaches beyond those 1.5 eV. Within 1.5 eV of the Fermi level it is lowest (0.28) at +1.20 eV."]}, "run_times": {"this_property": ["Our DFT code, r²SCAN single point with density of states (12 atoms, 486 k-points, 3,179-point k-mesh for the density of states, spin-polarised): 2.1 min on 16 vCPUs (AMD EPYC)."]}}